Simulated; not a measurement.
{"formula": "Sm2O3", "space_group": "C2/m", "property": "Bader charges", "method": {"name": "r²SCAN, with Bader's analysis of the density", "program": "our DFT code", "known_error": "In our tests on ten compounds of lanthanides with 4f in the core, our DFT code's charge on the lanthanide was 0.03 to 0.08 e higher than VASP's, and no other element's differed by more."}, "notes": ["Sites are numbered by element in the order of the structure's list, and are given only where an element's atoms differ by 0.05 e or more.", "A Bader charge is not an oxidation state: in a salt it's usually smaller, and in an alloy it also counts how the atoms share the space.", "Our own script averages the atoms' charges, and gives any maximum of the density on a bond between two like atoms of a non-metal or metalloid to those atoms.", "The remaining notes are on the crystal's structure and ground state.", "A real form can lie above another if it is made at high pressure or temperature. DFT can also misrank two forms, as r²SCAN puts rutile above anatase, and hcp Co above bcc.", "Sm is calculated as trivalent, with its 4f electrons held in the core, so their moment and levels are left out. Its PAW file is pslibrary's, regenerated with an added f projector that was set by agreement with VASP.", "Sm's empty 4f level may really lie below the conduction band, and narrow the gap.", "The gap in r²SCAN is usually too narrow, unless a real 4f level lies inside it."], "caution": "The crystal's structure or ground state is in some doubt; see the notes after the results.", "structure": {"cell": {"a": 14.229, "b": 3.614, "c": 8.856, "beta": 99.91}, "sites": [["Sm", "4i", 0.1348, 0, 0.4879], ["Sm", "4i", 0.1904, 0, 0.1377], ["Sm", "4i", 0.4663, 0, 0.188], ["O", "2a", 0, 0, 0], ["O", "4i", 0.027, 0, 0.6558], ["O", "4i", 0.2964, 0, 0.3743], ["O", "4i", 0.3248, 0, 0.0279], ["O", "4i", 0.3712, 0, 0.7155]], "relaxed_in": "r²SCAN", "starting_structure": "a measured one from the Crystallography Open Database"}, "values": {"mean_charges_e": {"Sm": 2.15, "O": -1.43}, "charges_of_unlike_sites_e": {"O1": -1.47, "O2": -1.42, "O3": -1.42, "O4": -1.41, "O5": -1.45}, "mean_basin_volumes_Å3": {"Sm": 15.5, "O": 14.6}}, "ground_state": {"method": "r²SCAN", "program": "our DFT code", "energy_above_hull_meV_per_atom": 14, "magnetic_order_without_4f_moments": "none"}, "notes_on_the_results": {"notes": ["The remaining notes are on the crystal's structure and ground state.", "The crystal lies 14 meV per atom above another structure of this formula, a measured one (COD 1537836) in space group Ia-3."]}, "run_times": {"this_property": ["Our DFT code, r²SCAN single point with Bader charges (15 atoms, 200 k-points): 10 s on 16 vCPUs (AMD EPYC)."]}}